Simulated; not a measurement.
{"formula": "AgZn2GaO4", "space_group": "I-42m", "property": "Seebeck coefficient against doping and temperature", "of": {"carriers": "electrons"}, "method": {"name": "Boltzmann equation at a constant relaxation time, on HSE06's bands with spin–orbit coupling, as our own script fitted them to its levels and r²SCAN's", "program": "The DFT code and BoltzTraP2 26.3.1", "known_error": "In our tests on 16 doped crystals with gaps under 1 eV in r²SCAN, it missed 66 measured coefficients by 20 μV/K in the median, and nine in ten by under 70."}, "notes": ["BoltzTraP2 interpolated the bands from 137 k-points that symmetry leaves distinct, and misses further points near the edges by about 2 meV.", "Each mass is that of one parabolic band with as many electrons and the same conductivity or Seebeck coefficient.", "The values without an axis are for grains of all orientations side by side.", "While one sign of carrier conducts, the coefficient depends on how the relaxation time changes with energy, and not on its length. The second set of values has scattering in proportion to the density of states, which in doped crystals missed measurements by more, nearly always falling short, and sometimes had the wrong sign.", "The highest power factor is sought among the dopings of 10¹⁷ to 10²¹ per cm³ that give the coefficient the carriers' own sign, and leave the Fermi level within 0.5 eV of the gap.", "Doping only moves the Fermi level in the static crystal's bands, which is crude at 10²¹ per cm³. Phonon drag and polarons are left out, and whether the crystal can be so doped or so heated isn't calculated.", "The remaining notes are on the crystal's structure and ground state.", "r²SCAN puts Cu's and Ag's filled d levels too high, so such a compound's gap is typically 0.8 to 1.5 eV too narrow, and can close."], "caution": "Some of these results are doubtful; see the notes after them.", "structure": {"cell": {"a": 4.84, "c": 8.588}, "sites": [["Ag", "2a", 0, 0, 0], ["Zn", "4d", 0, 0.5, 0.25], ["Ga", "2b", 0, 0, 0.5], ["O", "8i", 0.2091, 0.2091, 0.3637]], "relaxed_in": "r²SCAN", "starting_structure": "a calculated one from the Alexandria database"}, "values": {"net_doping_per_cm3": [1e+18, 1e+19, 1e+20, 1e+21], "seebeck_coefficient_microvolt_per_K": {"300 K": [-316, -138, -37, null], "600 K": [-406, -216, -73, null], "900 K": [-461, -267, -104, null]}, "seebeck_coefficient_with_scattering_by_density_of_states_microvolt_per_K": {"300 K": [-265, -100, -20, null], "600 K": [-355, -169, -41, null], "900 K": [-407, -216, -64, null]}, "seebeck_coefficient_by_axis_microvolt_per_K": {"a": {"300 K": [-316, -138, -37, null], "600 K": [-407, -216, -73, null], "900 K": [-461, -267, -105, null]}, "c": {"300 K": [-315, -138, -37, null], "600 K": [-406, -216, -72, null], "900 K": [-461, -267, -104, null]}}, "conductivity_over_relaxation_time_1e18_per_ohm_m_s": {"300 K": [0.11, 1.1, 9.4, null], "600 K": [0.1, 1.0, 9.3, null], "900 K": [0.1, 1.0, 9.1, null]}, "conductivity_over_relaxation_time_by_axis_1e18_per_ohm_m_s": {"a": {"300 K": [0.11, 1.1, 9.4, null], "600 K": [0.1, 1.0, 9.3, null], "900 K": [0.1, 0.99, 9.1, null]}, "c": {"300 K": [0.11, 1.1, 9.6, null], "600 K": [0.11, 1.1, 9.4, null], "900 K": [0.1, 1.0, 9.2, null]}}, "undoped_seebeck_coefficient_microvolt_per_K": {"900 K": -778}, "undoped_seebeck_coefficient_with_scattering_by_density_of_states_microvolt_per_K": {"900 K": -834}, "undoped_seebeck_coefficient_by_axis_microvolt_per_K": {"a": {"900 K": -747}, "c": {"900 K": -842}}, "undoped_conductivity_over_relaxation_time_1e18_per_ohm_m_s": {"900 K": 0.00074}, "undoped_conductivity_over_relaxation_time_by_axis_1e18_per_ohm_m_s": {"a": {"900 K": 0.00074}, "c": {"900 K": 0.00073}}, "undoped_carriers_of_each_sign_per_cm3": {"900 K": 7000000000000000.0}, "fermi_level_above_the_conduction_band_bottom_eV": {"300 K": [-0.03, 0.06, 0.29, null], "600 K": [-0.11, 0.02, 0.28, null], "900 K": [-0.22, -0.03, 0.26, null]}, "conductivity_mass_in_electron_masses": {"300 K": [0.26, 0.26, 0.3, null], "600 K": [0.27, 0.27, 0.3, null], "900 K": [0.28, 0.28, 0.31, null]}, "seebeck_mass_in_electron_masses": {"300 K": [0.25, 0.25, 0.27, null], "600 K": [0.25, 0.26, 0.27, null], "900 K": [0.26, 0.26, 0.27, null]}, "highest_power_factor_over_relaxation_time_1e10_W_per_m_K2_s": {"300 K": 2.0, "600 K": 5.7, "900 K": 10}, "doping_at_that_power_factor_per_cm3": {"300 K": 1e+19, "600 K": 3e+19, "900 K": 6e+19}, "seebeck_coefficient_at_that_power_factor_microvolt_per_K": {"300 K": -130, "600 K": -131, "900 K": -134}, "gap_of_these_bands_eV": 1.6}, "ground_state": {"method": "r²SCAN", "program": "dft", "energy_above_hull_meV_per_atom": 79, "magnetic_order": "none"}, "notes_on_the_results": {"notes": ["The bands are r²SCAN's, corrected by a fit to HSE06's own levels at 42 k-points. Near the edges the fit misses a point that is left out of it by about 2 meV, on average.", "The bands have a gap of 1.60 eV, against a gap of 0.43 eV in r²SCAN with spin–orbit coupling.", "Within 0.3 eV of their bottom, the conduction bands have minima at Γ (one valley).", "The undoped values hang on the gap, and the coefficient above all on the assumption that electrons and holes have the same relaxation time. At 900 K they hold only for a perfect crystal, since a real one's defects can outnumber so few carriers. At 900 K the coefficient can be tens of μV/K off, since the sums count no state over 18 kT from the Fermi level. At 300 and 600 K the gap is too wide for the sums to give them.", "A null Seebeck coefficient at one doping is where the Fermi level would lie over 0.5 eV beyond the gap, which wasn't calculated."]}, "run_times": {"this_property": ["r²SCAN+SOC single point with band energies, 2 runs (8 atoms, 200 k-points): 13 s (bands at 50 k-points) and 15 s (bands at 100 k-points) on 16 vCPUs.", "r²SCAN+SOC single point with band energies, 5 runs (8 atoms, 200 k-points): from 13 s (bands at 16 k-points) to 34 s (bands at 8 k-points) on 4 vCPUs (Intel Xeon), summing to 2.0 min.", "Gaussian-process model of a hybrid's correction to the bands, 3 runs: 1 to 2 s each on 4 vCPUs (AMD EPYC), summing to 5 s.", "HSE06+SOC single point with band energies, 2 runs (8 atoms, 75 k-points, light settings): 97 s (bands at 18 k-points) and 2.0 min (bands at 12 k-points) on 16 vCPUs (AMD EPYC).", "BoltzTraP2, band interpolation and Boltzmann transport (8 atoms, 10 bands, 137 irreducible k-points): 10 s on 4 vCPUs (AMD EPYC).", "BoltzTraP2, band interpolation and search for valleys (8 atoms, 10 bands, 137 irreducible k-points): 4 s on 4 vCPUs (AMD EPYC).", "Together these used 74 vCPU-minutes."]}}